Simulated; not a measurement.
{"formula": "Rh2PtIn", "space_group": "P4/mmm", "property": "relaxed structure and formation energy", "method": {"name": "r²SCAN", "program": "dft", "known_error": "On alloys and other crystals with few anions or none in our tests, it missed measured formation enthalpies by 0.05 eV per atom and volumes by 1.5% on average. Its competing phases and elements may have used any of our builds. Put on one zero, their energies agreed within 0.13 meV per atom in nine of ten, but about one magnetic run in fifty ended in another state."}, "notes": ["A learned potential took the relaxation's first steps, and DFT finished it. No distortion of lower symmetry was looked for, except any that an order of spins or orbitals brings, so the crystal may be unstable against one.", "The values with spin–orbit coupling rest on a further run, with no atom moved. All the others leave it out.", "The hull is built from a list of measured and predicted phases of these elements, in the same method. Most of those were relaxed by a learned potential and then loosely by DFT, which in a few left the potential's cell as it was.", "In our tests the cohesive energies of 22 transition metals missed by 0.4 eV per atom on average, and a compound carries its elements' errors in proportion.", "The states at the Fermi level are averaged over about 0.1 eV.", "The formation energy is relative to fcc Rh, fcc Pt and tetragonal In.", "Our list of phases has no other structure of this formula, so none was compared."], "structure": {"cell": {"a": 4.031, "c": 3.803}, "sites": [["Rh", "2e", 0, 0.5, 0.5], ["Pt", "1a", 0, 0, 0], ["In", "1c", 0.5, 0.5, 0]], "relaxed_in": "r²SCAN", "before_relaxation": {"source": "a calculated one from the Alexandria database", "space_group": "P4/mmm", "cell": {"a": 4.075, "c": 3.827}, "sites": [["Rh", "2e", 0, 0.5, 0.5], ["Pt", "1a", 0, 0, 0], ["In", "1c", 0.5, 0.5, 0]]}}, "values": {"formation_energy_eV_per_atom": -0.286, "energy_above_hull_meV_per_atom": 43, "cohesive_energy_eV_per_atom": 5.03, "band_gap_eV": 0.0, "states_at_fermi_level_per_eV_per_atom": 0.68, "unenhanced_sommerfeld_coefficient_mJ_per_K2_per_mol_of_atoms": 1.61, "density_g_per_cm3": 13.86, "volume_Å3_per_atom": 15.45, "magnetic_order": "none", "formation_energy_with_spin_orbit_eV_per_atom": -0.279, "band_gap_with_spin_orbit_eV": 0.0, "states_at_fermi_level_with_spin_orbit_per_eV_per_atom": 0.69, "dimensions_of_bonding": 3, "is_polar": false, "nearest_neighbours_Å": {"Rh–In": 2.77, "Rh–Pt": 2.77}, "neighbours": {"Rh": "4 Pt at 2.77 Å, 4 In at 2.77 Å and 4 Rh at 2.85 Å [cuboctahedron]", "Pt": "8 Rh at 2.77 Å and 4 In at 2.85 Å [cuboctahedron]", "In": "8 Rh at 2.77 Å and 4 Pt at 2.85 Å [cuboctahedron]"}, "shortest_distances_of_other_pairs_Å": {"Pt–Pt": 3.8, "In–In": 3.8}, "lowest_mixture_of_other_formulas": [{"formula": "Pt3In2", "space_group": "P6_3/mmc", "share_of_atoms": 0.417, "formation_energy_eV_per_atom": -0.583, "structure_is_from": "the Materials Project"}, {"formula": "Rh", "share_of_atoms": 0.417}, {"formula": "RhIn", "space_group": "Pm-3m", "share_of_atoms": 0.167, "formation_energy_eV_per_atom": -0.515, "structure_is_from": "the Materials Project"}], "energy_above_that_mixture_meV_per_atom": 43}, "notes_on_the_results": {"notes": ["No lower state came from starting with parallel or opposed spins."]}, "run_times": {"relaxation_and_ground_state": ["The learned potential PET-MAD, first guess at the structure, which DFT may not use (4 atoms): 11 s on 4 vCPUs (Intel Xeon).", "r²SCAN single point, 13 runs: from 3 s (4 atoms, 490 k-points, spin-polarised, light settings) to 17 s (8 atoms, 288 k-points, spin-polarised, light settings) on 4 vCPUs, summing to 1.8 min.", "r²SCAN relaxation (4 atoms, 588 k-points, 6 steps): 7 s on 4 vCPUs (AMD EPYC).", "r²SCAN relaxation (4 atoms, 3,528 k-points, 6 steps): 16 s on 16 vCPUs (Intel Xeon).", "r²SCAN single point with band energies (4 atoms, 686 k-points, bands at 295 k-points): 10 s on 4 vCPUs (Intel Xeon).", "r²SCAN single point with density of states (4 atoms, 2,304 k-points): 9 s on 4 vCPUs (AMD EPYC).", "r²SCAN+SOC single point with density of states (4 atoms, 2,304 k-points): 23 s on 16 vCPUs (Intel Xeon).", "Together these used 20 vCPU-minutes."]}}